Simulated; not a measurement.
{"formula": "YPd6Cu6", "space_group": "Immm", "property": "relaxed structure and formation energy", "method": {"name": "r²SCAN", "program": "dft", "known_error": "On alloys and other crystals with few anions or none in our tests, it missed measured formation enthalpies by 0.05 eV per atom and volumes by 1.5% on average. Its competing phases and elements may have used any of our builds. Put on one zero, their energies agreed within 0.13 meV per atom in nine of ten, but about one magnetic run in fifty ended in another state."}, "notes": ["A learned potential took the relaxation's first steps, and DFT finished it. No distortion of lower symmetry was looked for, except any that an order of spins or orbitals brings, so the crystal may be unstable against one.", "The hull is built from a list of measured and predicted phases of these elements, in the same method. Most of those were relaxed by a learned potential and then loosely by DFT, which in a few left the potential's cell as it was.", "In our tests the cohesive energies of 22 transition metals missed by 0.4 eV per atom on average, and a compound carries its elements' errors in proportion.", "The states at the Fermi level are averaged over about 0.1 eV.", "A label such as Pd1 counts that element's sites, in the structure's order.", "The formation energy is relative to hcp Y (ferromagnetic in r²SCAN, unlike the real metal; the moments lower that metal by about 40 meV per Y atom), fcc Pd (ferromagnetic in r²SCAN, unlike the real metal; the moments lower that metal by about 10 meV per Pd atom) and fcc Cu.", "Our list of phases has no other structure of this formula, so none was compared."], "structure": {"cell": {"a": 4.938, "b": 8.551, "c": 8.751}, "sites": [["Y", "2a", 0, 0, 0], ["Pd", "4g", 0, 0.3428, 0], ["Pd", "4h", 0, 0.311, 0.5], ["Pd", "4i", 0, 0, 0.3468], ["Cu", "4j", 0.5, 0, 0.2373], ["Cu", "8k", 0.25, 0.25, 0.25]], "relaxed_in": "r²SCAN", "before_relaxation": {"source": "a calculated one from the Alexandria database", "space_group": "Immm", "cell": {"a": 4.995, "b": 8.647, "c": 8.87}, "sites": [["Y", "2a", 0, 0, 0], ["Pd", "4g", 0, 0.3427, 0], ["Pd", "4h", 0, 0.3105, 0.5], ["Pd", "4i", 0, 0, 0.3472], ["Cu", "4j", 0.5, 0, 0.2368], ["Cu", "8k", 0.25, 0.25, 0.25]]}}, "values": {"formation_energy_eV_per_atom": -0.346, "energy_above_hull_meV_per_atom": 2, "cohesive_energy_eV_per_atom": 4.35, "band_gap_eV": 0.0, "states_at_fermi_level_per_eV_per_atom": 0.32, "unenhanced_sommerfeld_coefficient_mJ_per_K2_per_mol_of_atoms": 0.75, "density_g_per_cm3": 9.96, "volume_Å3_per_atom": 14.21, "magnetic_order": "none", "dimensions_of_bonding": 3, "is_polar": false, "nearest_neighbours_Å": {"Cu–Cu": 2.47, "Pd–Cu": 2.57, "Y–Pd": 2.93}, "neighbours": {"Y": "8 Pd (2 at 2.93, 4 at 2.95 and 2 at 3.03 Å) and 12 Cu (4 at 3.23 and 8 at 3.30 Å)", "Pd1": "6 Cu (4 at 2.63 and 2 at 2.66 Å), 7 Pd (1 at 2.69, 2 at 2.80 and 4 at 3.11 Å) and 1 Y at 2.93 Å", "Pd2": "6 Cu (4 at 2.57 and 2 at 2.63 Å), 5 Pd (2 at 2.80, 2 at 2.98 and 1 at 3.23 Å) and 2 Y at 2.95 Å", "Pd3": "6 Cu (4 at 2.61 and 2 at 2.65 Å), 7 Pd (1 at 2.68, 2 at 2.98 and 4 at 3.11 Å) and 1 Y at 3.03 Å", "Cu1": "4 Cu at 2.47 Å, 6 Pd (2 at 2.63, 2 at 2.65 and 2 at 2.66 Å) and 2 Y at 3.23 Å [distorted icosahedron]", "Cu2": "4 Cu at 2.47 Å, 6 Pd (2 at 2.57, 2 at 2.61 and 2 at 2.63 Å) and 2 Y at 3.30 Å [icosahedron]"}, "lowest_mixture_of_other_formulas": [{"formula": "PdCu3", "space_group": "P4/mmm", "share_of_atoms": 0.369, "formation_energy_eV_per_atom": -0.102, "structure_is_from": "the Materials Project"}, {"formula": "Pd3Cu4", "space_group": "R-3", "share_of_atoms": 0.323, "formation_energy_eV_per_atom": -0.121, "structure_is_from": "Alexandria"}, {"formula": "YPd3", "space_group": "Pm-3m", "share_of_atoms": 0.308, "formation_energy_eV_per_atom": -0.883, "structure_is_from": "the Materials Project"}], "energy_above_that_mixture_meV_per_atom": 2}, "notes_on_the_results": {"notes": ["The relaxed crystal is itself among the listed phases, one from Alexandria.", "No lower state came from starting with parallel spins."]}, "run_times": {"relaxation_and_ground_state": ["The learned potential PET-MAD, first guess at the structure, which DFT may not use (13 atoms): 11 s on 4 vCPUs (Intel Xeon).", "r²SCAN single point, 4 runs (13 atoms): from 13 s (160 k-points, light settings) to 22 s (160 k-points, spin-polarised, light settings) on 4 vCPUs (AMD EPYC), summing to 72 s.", "r²SCAN single point (13 atoms, 500 k-points): 10 s on 16 vCPUs (AMD EPYC).", "r²SCAN relaxation (13 atoms, 256 k-points, 5 steps): 14 s on 16 vCPUs (AMD EPYC).", "r²SCAN single point with band energies (13 atoms, 256 k-points, bands at 228 k-points): 21 s on 16 vCPUs (AMD EPYC).", "Together these used 18 vCPU-minutes."]}}